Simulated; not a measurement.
{"series": "Dopants on 1.56% of the Se sites of ZnSe (3.4×10²⁰ cm⁻³)", "what_changes": "the dopant", "about": "These values are gathered from the members' own records, and the series may have further members that aren't given here. A pair of members is compared in the methods that have both. The methods disagree on it if two put it in opposite orders, each by more than any stated margin, and it's otherwise too close to tell if one is within that margin. Signs are counted likewise. A percentage is null where the mean size is within the margin. Agreement between methods doesn't show that they're right.", "quantities": [{"quantity": "free electrons for each dopant, with holes negative", "methods_and_checks": ["Plane-wave PAW calculations in VASP 6.6.1 (our patched build) of ordered supercells with the undoped lattice, on r²SCAN's structures (with rVV10 in a layered host), with no spin–orbit coupling. Our own script unfolds their bands onto the host's."], "members": [{"member": "N", "r²SCAN": -1.0, "TASK": -1.0, "LAK": -1.0}, {"member": "P", "r²SCAN": -1.0, "TASK": -1.0, "LAK": -1.0}, {"member": "Cl", "r²SCAN": 1.0, "TASK": 1.0, "LAK": 1.0}, {"member": "As", "note": "In r²SCAN, TASK and LAK its carriers are neither clearly free nor clearly bound. In r²SCAN, TASK and LAK a band edge isn't well defined."}, {"member": "Br", "r²SCAN": 1.0, "TASK": 1.0, "LAK": 1.0}, {"member": "Sb", "note": "It lowers its site's symmetry to the point group 3m. Another site or form lies close, and the other methods might prefer it. In r²SCAN, TASK and LAK it has a moment. In r²SCAN, TASK and LAK a band edge isn't well defined.", "r²SCAN": 0.0, "TASK": 0.0, "LAK": 0.0}, {"member": "I", "r²SCAN": 1.0, "TASK": 1.0, "LAK": 1.0}], "agreement": {"margin": 0.15, "all methods": {"on_each_member's_sign": {"agree": 5, "disagree": 0, "too_close_to_tell": 1}, "on_each_pair's_order": {"agree": 11, "disagree": 0, "too_close_to_tell": 4}}, "TASK against r²SCAN": {"on_each_member's_sign": {"agree": 5, "disagree": 0, "too_close_to_tell": 1}, "on_each_pair's_order": {"agree": 11, "disagree": 0, "too_close_to_tell": 4}, "mean_difference": 0.0, "mean_absolute_difference_as_percent_of_the_mean_size": 0.0, "mean_absolute_difference_in_changes_between_members_as_percent_of_their_mean_size": 0.0}, "LAK against r²SCAN": {"on_each_member's_sign": {"agree": 5, "disagree": 0, "too_close_to_tell": 1}, "on_each_pair's_order": {"agree": 11, "disagree": 0, "too_close_to_tell": 4}, "mean_difference": 0.0, "mean_absolute_difference_as_percent_of_the_mean_size": 0.0, "mean_absolute_difference_in_changes_between_members_as_percent_of_their_mean_size": 0.0}}}, {"quantity": "the change in the gap between the host's band edges, at the undoped lattice, in eV", "methods_and_checks": ["Plane-wave PAW calculations in VASP 6.6.1 (our patched build) of ordered supercells with the undoped lattice, on r²SCAN's structures (with rVV10 in a layered host), with no spin–orbit coupling. Our own script unfolds their bands onto the host's. None of these functionals has the carriers' dynamical screening, which narrows a real doped crystal's gap, and only the hybrid has part of their exchange. The gap's narrowing by carriers missed our check: for Si in β-Ga₂O₃ and Zn in GaAs, HSE06 gave only about 12% of that inferred from measurements, and the meta-GGAs about 5%. For 11 isovalent dopants in tetrahedral hosts and In₂O₃, HSE06's change of gap, with the lattice free, always had the measured sign, and a median error of 0.02 eV, or 18% (15 to 34% in the meta-GGAs). It missed our check on the differences between one host's dopants. The array's shape matters. For 147 dopants in two shapes of cell, scaled to one concentration, r²SCAN's change of gap differed by a median of 0.012 eV (28% of it), and for one in ten by over 0.04 eV, or more than its own size. The edges are the host's own, at Γ and at Γ, and each is the mean of any states that the dopant splits, at one k-point of the cell. Its own states, a split-off one or another valley may lie further into the gap."], "members": [{"member": "N", "r²SCAN": -0.074, "TASK": -0.102, "LAK": -0.092}, {"member": "P", "r²SCAN": -0.053, "TASK": -0.066, "LAK": -0.06}, {"member": "Cl", "r²SCAN": -0.029, "TASK": -0.04, "LAK": -0.038}, {"member": "As", "note": "In r²SCAN, TASK and LAK its carriers are neither clearly free nor clearly bound. In r²SCAN, TASK and LAK a band edge isn't well defined."}, {"member": "Br", "r²SCAN": -0.014, "TASK": -0.028, "LAK": -0.017}, {"member": "Sb", "note": "It lowers its site's symmetry to the point group 3m. Another site or form lies close, and the other methods might prefer it. In r²SCAN, TASK and LAK it has a moment. In r²SCAN, TASK and LAK a band edge isn't well defined."}, {"member": "I", "r²SCAN": 0.005, "TASK": -0.014, "LAK": 0.007}], "agreement": {"margin": 0.01, "all methods": {"on_each_member's_sign": {"agree": 4, "disagree": 0, "too_close_to_tell": 1}, "on_each_pair's_order": {"agree": 10, "disagree": 0}}, "TASK against r²SCAN": {"on_each_member's_sign": {"agree": 4, "disagree": 0, "too_close_to_tell": 1}, "on_each_pair's_order": {"agree": 10, "disagree": 0}, "mean_difference": -0.017, "mean_absolute_difference_as_percent_of_the_mean_size": 48.6, "mean_absolute_difference_in_changes_between_members_as_percent_of_their_mean_size": 20.3}, "LAK against r²SCAN": {"on_each_member's_sign": {"agree": 4, "disagree": 0, "too_close_to_tell": 1}, "on_each_pair's_order": {"agree": 10, "disagree": 0}, "mean_difference": -0.007, "mean_absolute_difference_as_percent_of_the_mean_size": 22.3, "mean_absolute_difference_in_changes_between_members_as_percent_of_their_mean_size": 23.4}}}, {"quantity": "the change in the gap once the lattice is free, in eV", "methods_and_checks": ["Plane-wave PAW calculations in VASP 6.6.1 (our patched build) of ordered supercells with the undoped lattice, on r²SCAN's structures (with rVV10 in a layered host), with no spin–orbit coupling. Our own script unfolds their bands onto the host's. None of these functionals has the carriers' dynamical screening, which narrows a real doped crystal's gap, and only the hybrid has part of their exchange. The gap's narrowing by carriers missed our check: for Si in β-Ga₂O₃ and Zn in GaAs, HSE06 gave only about 12% of that inferred from measurements, and the meta-GGAs about 5%. For 11 isovalent dopants in tetrahedral hosts and In₂O₃, HSE06's change of gap, with the lattice free, always had the measured sign, and a median error of 0.02 eV, or 18% (15 to 34% in the meta-GGAs). It missed our check on the differences between one host's dopants. The array's shape matters. For 147 dopants in two shapes of cell, scaled to one concentration, r²SCAN's change of gap differed by a median of 0.012 eV (28% of it), and for one in ten by over 0.04 eV, or more than its own size. The edges are the host's own, at Γ and at Γ, and each is the mean of any states that the dopant splits, at one k-point of the cell. Its own states, a split-off one or another valley may lie further into the gap. To that is added the undoped host's change of gap, in r²SCAN, under the strain that would free the doped cell."], "members": [{"member": "N", "r²SCAN": -0.031, "TASK": -0.059, "LAK": -0.048}, {"member": "P", "r²SCAN": -0.044, "TASK": -0.057, "LAK": -0.051}, {"member": "Cl", "r²SCAN": -0.05, "TASK": -0.061, "LAK": -0.059}, {"member": "As", "note": "In r²SCAN, TASK and LAK its carriers are neither clearly free nor clearly bound. In r²SCAN, TASK and LAK a band edge isn't well defined."}, {"member": "Br", "r²SCAN": -0.043, "TASK": -0.057, "LAK": -0.046}, {"member": "Sb", "note": "It lowers its site's symmetry to the point group 3m. Another site or form lies close, and the other methods might prefer it. In r²SCAN, TASK and LAK it has a moment. In r²SCAN, TASK and LAK a band edge isn't well defined."}, {"member": "I", "r²SCAN": -0.035, "TASK": -0.054, "LAK": -0.033}], "agreement": {"margin": 0.01, "all methods": {"on_each_member's_sign": {"agree": 5, "disagree": 0}, "on_each_pair's_order": {"agree": 0, "disagree": 0, "too_close_to_tell": 10}}, "TASK against r²SCAN": {"on_each_member's_sign": {"agree": 5, "disagree": 0}, "on_each_pair's_order": {"agree": 0, "disagree": 0, "too_close_to_tell": 10}, "mean_difference": -0.017, "mean_absolute_difference_as_percent_of_the_mean_size": 41.9, "mean_absolute_difference_in_changes_between_members_as_percent_of_their_mean_size": null}, "LAK against r²SCAN": {"on_each_member's_sign": {"agree": 5, "disagree": 0}, "on_each_pair's_order": {"agree": 2, "disagree": 0, "too_close_to_tell": 8}, "mean_difference": -0.0068, "mean_absolute_difference_as_percent_of_the_mean_size": 18.7, "mean_absolute_difference_in_changes_between_members_as_percent_of_their_mean_size": null}}}, {"quantity": "the Fermi level's depth into the valence band, in eV", "methods_and_checks": ["Plane-wave PAW calculations in VASP 6.6.1 (our patched build) of ordered supercells with the undoped lattice, on r²SCAN's structures (with rVV10 in a layered host), with no spin–orbit coupling. Our own script unfolds their bands onto the host's. The rise of the absorption edge, or of the Fermi level over the valence edge, missed our check: for 10 donors in oxides and GaN, HSE06's was always above the measured one, by a median of 0.24 eV, or 82%, and the meta-GGAs' by 0.23 to 0.29 eV. It had the right order in 39 of the 41 pairs of one lab's samples that differ by over 0.05 eV. Between two shapes of cell, for 120 donors and acceptors in r²SCAN, the dopant's effect on the Fermi level differed by a median of 0.006 eV (2% of its depth), and for one in ten by over 0.04 eV (9%). Its effect on the mass differed by under 4% of the mass for nine in ten."], "members": [{"member": "N", "r²SCAN": 0.086, "TASK": 0.087, "LAK": 0.084}, {"member": "P", "r²SCAN": 0.081, "TASK": 0.079, "LAK": 0.077}], "agreement": {"margin": 0.03, "all methods": {"on_each_member's_sign": {"agree": 2, "disagree": 0}, "on_each_pair's_order": {"agree": 0, "disagree": 0, "too_close_to_tell": 1}}, "TASK against r²SCAN": {"on_each_member's_sign": {"agree": 2, "disagree": 0}, "on_each_pair's_order": {"agree": 0, "disagree": 0, "too_close_to_tell": 1}, "mean_difference": -0.0005, "mean_absolute_difference_as_percent_of_the_mean_size": 1.8, "mean_absolute_difference_in_changes_between_members_as_percent_of_their_mean_size": null}, "LAK against r²SCAN": {"on_each_member's_sign": {"agree": 2, "disagree": 0}, "on_each_pair's_order": {"agree": 0, "disagree": 0, "too_close_to_tell": 1}, "mean_difference": -0.003, "mean_absolute_difference_as_percent_of_the_mean_size": 3.6, "mean_absolute_difference_in_changes_between_members_as_percent_of_their_mean_size": null}}}, {"quantity": "the holes' optical mass, in free electron masses", "methods_and_checks": ["Plane-wave PAW calculations in VASP 6.6.1 (our patched build) of ordered supercells with the undoped lattice, on r²SCAN's structures (with rVV10 in a layered host), with no spin–orbit coupling. Our own script unfolds their bands onto the host's. The masses missed our check against measured plasma energies: for 10 pairs of host and dopant, HSE06's median error was 32%, and the meta-GGAs' 19 to 34%. In HSE06, Mo in In₂O₃ got no mass, and counts as a miss. P in Ge was within 1%, Sn in In₂O₃ about 10% too light, C in GaAs 45% too heavy, and Nb in SrTiO₃ 65% too light. Two labs' masses for Al in ZnO themselves differ by a factor of 1.8. Between two shapes of cell, for 120 donors and acceptors in r²SCAN, the dopant's effect on the Fermi level differed by a median of 0.006 eV (2% of its depth), and for one in ten by over 0.04 eV (9%). Its effect on the mass differed by under 4% of the mass for nine in ten."], "members": [{"member": "N", "r²SCAN": 0.695, "TASK": 0.699, "LAK": 0.723}, {"member": "P", "r²SCAN": 0.771, "TASK": 0.793, "LAK": 0.817}], "agreement": {"margin": 0.06, "all methods": {"on_each_member's_sign": {"agree": 2, "disagree": 0}, "on_each_pair's_order": {"agree": 1, "disagree": 0}}, "TASK against r²SCAN": {"on_each_member's_sign": {"agree": 2, "disagree": 0}, "on_each_pair's_order": {"agree": 1, "disagree": 0}, "mean_difference": 0.013, "mean_absolute_difference_as_percent_of_the_mean_size": 1.8, "mean_absolute_difference_in_changes_between_members_as_percent_of_their_mean_size": 23.7}, "LAK against r²SCAN": {"on_each_member's_sign": {"agree": 2, "disagree": 0}, "on_each_pair's_order": {"agree": 1, "disagree": 0}, "mean_difference": 0.037, "mean_absolute_difference_as_percent_of_the_mean_size": 5.0, "mean_absolute_difference_in_changes_between_members_as_percent_of_their_mean_size": 23.7}}}, {"quantity": "the holes' optical mass over that of the undoped host's rigid bands with as many, less one, in %", "methods_and_checks": ["Plane-wave PAW calculations in VASP 6.6.1 (our patched build) of ordered supercells with the undoped lattice, on r²SCAN's structures (with rVV10 in a layered host), with no spin–orbit coupling. Our own script unfolds their bands onto the host's. Between two shapes of cell, for 120 donors and acceptors in r²SCAN, the dopant's effect on the Fermi level differed by a median of 0.006 eV (2% of its depth), and for one in ten by over 0.04 eV (9%). Its effect on the mass differed by under 4% of the mass for nine in ten."], "members": [{"member": "N", "r²SCAN": 4.0, "TASK": 5.0, "LAK": 5.0}, {"member": "P", "r²SCAN": 15.0, "TASK": 18.0, "LAK": 18.0}], "agreement": {"margin": 8.0, "all methods": {"on_each_member's_sign": {"agree": 1, "disagree": 0, "too_close_to_tell": 1}, "on_each_pair's_order": {"agree": 1, "disagree": 0}}, "TASK against r²SCAN": {"on_each_member's_sign": {"agree": 1, "disagree": 0, "too_close_to_tell": 1}, "on_each_pair's_order": {"agree": 1, "disagree": 0}, "mean_difference": 2.0, "mean_absolute_difference_as_percent_of_the_mean_size": 21.1, "mean_absolute_difference_in_changes_between_members_as_percent_of_their_mean_size": 18.2}, "LAK against r²SCAN": {"on_each_member's_sign": {"agree": 1, "disagree": 0, "too_close_to_tell": 1}, "on_each_pair's_order": {"agree": 1, "disagree": 0}, "mean_difference": 2.0, "mean_absolute_difference_as_percent_of_the_mean_size": 21.1, "mean_absolute_difference_in_changes_between_members_as_percent_of_their_mean_size": 18.2}}}, {"quantity": "the rise of the vertical absorption edge with holes, at the undoped lattice, in eV", "methods_and_checks": ["Plane-wave PAW calculations in VASP 6.6.1 (our patched build) of ordered supercells with the undoped lattice, on r²SCAN's structures (with rVV10 in a layered host), with no spin–orbit coupling. Our own script unfolds their bands onto the host's. None of these functionals has the carriers' dynamical screening, which narrows a real doped crystal's gap, and only the hybrid has part of their exchange. The rise of the absorption edge, or of the Fermi level over the valence edge, missed our check: for 10 donors in oxides and GaN, HSE06's was always above the measured one, by a median of 0.24 eV, or 82%, and the meta-GGAs' by 0.23 to 0.29 eV. It had the right order in 39 of the 41 pairs of one lab's samples that differ by over 0.05 eV."], "members": [{"member": "N", "r²SCAN": 0.089, "TASK": 0.059, "LAK": 0.068}, {"member": "P", "r²SCAN": 0.105, "TASK": 0.088, "LAK": 0.092}], "agreement": {"margin": 0.03, "all methods": {"on_each_member's_sign": {"agree": 2, "disagree": 0}, "on_each_pair's_order": {"agree": 0, "disagree": 0, "too_close_to_tell": 1}}, "TASK against r²SCAN": {"on_each_member's_sign": {"agree": 2, "disagree": 0}, "on_each_pair's_order": {"agree": 0, "disagree": 0, "too_close_to_tell": 1}, "mean_difference": -0.0235, "mean_absolute_difference_as_percent_of_the_mean_size": 24.2, "mean_absolute_difference_in_changes_between_members_as_percent_of_their_mean_size": null}, "LAK against r²SCAN": {"on_each_member's_sign": {"agree": 2, "disagree": 0}, "on_each_pair's_order": {"agree": 0, "disagree": 0, "too_close_to_tell": 1}, "mean_difference": -0.017, "mean_absolute_difference_as_percent_of_the_mean_size": 17.5, "mean_absolute_difference_in_changes_between_members_as_percent_of_their_mean_size": null}}}, {"quantity": "the lattice's mean linear strain over the dopants' density, in Å³", "methods_and_checks": ["r²SCAN in VASP 6.6.1 (our patched build): the stress of an ordered supercell, relaxed at the undoped lattice, over the host's stiffness. Against measured lattices, for 17 dopants in Si, Ge, diamond, GaAs, GaSb and two oxides, the median error in the strain over the dopants' density was 0.25 Å³, or 9%, with every sign right, which passed our check. In those oxides, Nb's in SrTiO₃ was 1% too large, and Sn's in In₂O₃ 37% too small. It has no layered host."], "members": [{"member": "N", "r²SCAN": -9.78}, {"member": "P", "r²SCAN": -2.04}, {"member": "Cl", "r²SCAN": 4.73}, {"member": "As", "note": "In r²SCAN, TASK and LAK its carriers are neither clearly free nor clearly bound. In r²SCAN, TASK and LAK a band edge isn't well defined.", "r²SCAN": -0.21}, {"member": "Br", "r²SCAN": 6.53}, {"member": "Sb", "note": "It lowers its site's symmetry to the point group 3m. Another site or form lies close, and the other methods might prefer it. In r²SCAN, TASK and LAK it has a moment. In r²SCAN, TASK and LAK a band edge isn't well defined.", "r²SCAN": 4.03}, {"member": "I", "r²SCAN": 9.16}]}, {"quantity": "the Fermi level's depth into the conduction band, in eV", "methods_and_checks": ["Plane-wave PAW calculations in VASP 6.6.1 (our patched build) of ordered supercells with the undoped lattice, on r²SCAN's structures (with rVV10 in a layered host), with no spin–orbit coupling. Our own script unfolds their bands onto the host's. The rise of the absorption edge, or of the Fermi level over the valence edge, missed our check: for 10 donors in oxides and GaN, HSE06's was always above the measured one, by a median of 0.24 eV, or 82%, and the meta-GGAs' by 0.23 to 0.29 eV. It had the right order in 39 of the 41 pairs of one lab's samples that differ by over 0.05 eV. Between two shapes of cell, for 120 donors and acceptors in r²SCAN, the dopant's effect on the Fermi level differed by a median of 0.006 eV (2% of its depth), and for one in ten by over 0.04 eV (9%). Its effect on the mass differed by under 4% of the mass for nine in ten."], "members": [{"member": "Cl", "r²SCAN": 0.853, "TASK": 0.746, "LAK": 0.771}, {"member": "Br", "r²SCAN": 0.866, "TASK": 0.758, "LAK": 0.789}, {"member": "I", "r²SCAN": 0.871, "TASK": 0.763, "LAK": 0.796}], "agreement": {"margin": 0.03, "all methods": {"on_each_member's_sign": {"agree": 3, "disagree": 0}, "on_each_pair's_order": {"agree": 0, "disagree": 0, "too_close_to_tell": 3}}, "TASK against r²SCAN": {"on_each_member's_sign": {"agree": 3, "disagree": 0}, "on_each_pair's_order": {"agree": 0, "disagree": 0, "too_close_to_tell": 3}, "mean_difference": -0.108, "mean_absolute_difference_as_percent_of_the_mean_size": 12.5, "mean_absolute_difference_in_changes_between_members_as_percent_of_their_mean_size": null}, "LAK against r²SCAN": {"on_each_member's_sign": {"agree": 3, "disagree": 0}, "on_each_pair's_order": {"agree": 0, "disagree": 0, "too_close_to_tell": 3}, "mean_difference": -0.078, "mean_absolute_difference_as_percent_of_the_mean_size": 9.0, "mean_absolute_difference_in_changes_between_members_as_percent_of_their_mean_size": null}}}, {"quantity": "the electrons' optical mass, in free electron masses", "methods_and_checks": ["Plane-wave PAW calculations in VASP 6.6.1 (our patched build) of ordered supercells with the undoped lattice, on r²SCAN's structures (with rVV10 in a layered host), with no spin–orbit coupling. Our own script unfolds their bands onto the host's. The masses missed our check against measured plasma energies: for 10 pairs of host and dopant, HSE06's median error was 32%, and the meta-GGAs' 19 to 34%. In HSE06, Mo in In₂O₃ got no mass, and counts as a miss. P in Ge was within 1%, Sn in In₂O₃ about 10% too light, C in GaAs 45% too heavy, and Nb in SrTiO₃ 65% too light. Two labs' masses for Al in ZnO themselves differ by a factor of 1.8. Between two shapes of cell, for 120 donors and acceptors in r²SCAN, the dopant's effect on the Fermi level differed by a median of 0.006 eV (2% of its depth), and for one in ten by over 0.04 eV (9%). Its effect on the mass differed by under 4% of the mass for nine in ten."], "members": [{"member": "Cl", "r²SCAN": 0.306, "TASK": 0.327, "LAK": 0.322}, {"member": "Br", "r²SCAN": 0.302, "TASK": 0.323, "LAK": 0.315}, {"member": "I", "r²SCAN": 0.301, "TASK": 0.321, "LAK": 0.313}], "agreement": {"margin": 0.02, "all methods": {"on_each_member's_sign": {"agree": 3, "disagree": 0}, "on_each_pair's_order": {"agree": 0, "disagree": 0, "too_close_to_tell": 3}}, "TASK against r²SCAN": {"on_each_member's_sign": {"agree": 3, "disagree": 0}, "on_each_pair's_order": {"agree": 0, "disagree": 0, "too_close_to_tell": 3}, "mean_difference": 0.0207, "mean_absolute_difference_as_percent_of_the_mean_size": 6.8, "mean_absolute_difference_in_changes_between_members_as_percent_of_their_mean_size": null}, "LAK against r²SCAN": {"on_each_member's_sign": {"agree": 3, "disagree": 0}, "on_each_pair's_order": {"agree": 0, "disagree": 0, "too_close_to_tell": 3}, "mean_difference": 0.0137, "mean_absolute_difference_as_percent_of_the_mean_size": 4.5, "mean_absolute_difference_in_changes_between_members_as_percent_of_their_mean_size": null}}}, {"quantity": "the electrons' optical mass over that of the undoped host's rigid bands with as many, less one, in %", "methods_and_checks": ["Plane-wave PAW calculations in VASP 6.6.1 (our patched build) of ordered supercells with the undoped lattice, on r²SCAN's structures (with rVV10 in a layered host), with no spin–orbit coupling. Our own script unfolds their bands onto the host's. Between two shapes of cell, for 120 donors and acceptors in r²SCAN, the dopant's effect on the Fermi level differed by a median of 0.006 eV (2% of its depth), and for one in ten by over 0.04 eV (9%). Its effect on the mass differed by under 4% of the mass for nine in ten."], "members": [{"member": "Cl", "r²SCAN": 2.0, "TASK": 2.0, "LAK": 4.0}, {"member": "Br", "r²SCAN": 1.0, "TASK": 1.0, "LAK": 1.0}, {"member": "I", "r²SCAN": 1.0, "TASK": 0.0, "LAK": 1.0}], "agreement": {"margin": 8.0, "all methods": {"on_each_member's_sign": {"agree": 0, "disagree": 0, "too_close_to_tell": 3}, "on_each_pair's_order": {"agree": 0, "disagree": 0, "too_close_to_tell": 3}}, "TASK against r²SCAN": {"on_each_member's_sign": {"agree": 0, "disagree": 0, "too_close_to_tell": 3}, "on_each_pair's_order": {"agree": 0, "disagree": 0, "too_close_to_tell": 3}, "mean_difference": -0.333, "mean_absolute_difference_as_percent_of_the_mean_size": null, "mean_absolute_difference_in_changes_between_members_as_percent_of_their_mean_size": null}, "LAK against r²SCAN": {"on_each_member's_sign": {"agree": 0, "disagree": 0, "too_close_to_tell": 3}, "on_each_pair's_order": {"agree": 0, "disagree": 0, "too_close_to_tell": 3}, "mean_difference": 0.667, "mean_absolute_difference_as_percent_of_the_mean_size": null, "mean_absolute_difference_in_changes_between_members_as_percent_of_their_mean_size": null}}}, {"quantity": "the rise of the vertical absorption edge with electrons, at the undoped lattice, in eV", "methods_and_checks": ["Plane-wave PAW calculations in VASP 6.6.1 (our patched build) of ordered supercells with the undoped lattice, on r²SCAN's structures (with rVV10 in a layered host), with no spin–orbit coupling. Our own script unfolds their bands onto the host's. None of these functionals has the carriers' dynamical screening, which narrows a real doped crystal's gap, and only the hybrid has part of their exchange. The rise of the absorption edge, or of the Fermi level over the valence edge, missed our check: for 10 donors in oxides and GaN, HSE06's was always above the measured one, by a median of 0.24 eV, or 82%, and the meta-GGAs' by 0.23 to 0.29 eV. It had the right order in 39 of the 41 pairs of one lab's samples that differ by over 0.05 eV."], "members": [{"member": "Cl", "r²SCAN": 0.884, "TASK": 0.768, "LAK": 0.792}, {"member": "Br", "r²SCAN": 0.911, "TASK": 0.792, "LAK": 0.832}, {"member": "I", "r²SCAN": 0.936, "TASK": 0.811, "LAK": 0.863}], "agreement": {"margin": 0.03, "all methods": {"on_each_member's_sign": {"agree": 3, "disagree": 0}, "on_each_pair's_order": {"agree": 1, "disagree": 0, "too_close_to_tell": 2}}, "TASK against r²SCAN": {"on_each_member's_sign": {"agree": 3, "disagree": 0}, "on_each_pair's_order": {"agree": 1, "disagree": 0, "too_close_to_tell": 2}, "mean_difference": -0.12, "mean_absolute_difference_as_percent_of_the_mean_size": 13.2, "mean_absolute_difference_in_changes_between_members_as_percent_of_their_mean_size": 17.3}, "LAK against r²SCAN": {"on_each_member's_sign": {"agree": 3, "disagree": 0}, "on_each_pair's_order": {"agree": 1, "disagree": 0, "too_close_to_tell": 2}, "mean_difference": -0.0813, "mean_absolute_difference_as_percent_of_the_mean_size": 8.9, "mean_absolute_difference_in_changes_between_members_as_percent_of_their_mean_size": 36.5}}}, {"quantity": "the scattering potential for electrons, in eV Å³", "methods_and_checks": ["Plane-wave PAW calculations in VASP 6.6.1 (our patched build) of ordered supercells with the undoped lattice, on r²SCAN's structures (with rVV10 in a layered host), with no spin–orbit coupling. Our own script unfolds their bands onto the host's. The array folds host states near the conduction edge onto each other, and the dopant's self-consistent potential mixes them. The scattering potential is the root-mean-square matrix element between those that first become nearly level, about 0.94 eV from the edge and 0.48 Å⁻¹ apart, times the cell's volume. Where a second band is nearly level at the same wavevector, the mean includes the element with it too, which may be zero by symmetry. In the Born approximation the rate of scattering between them goes as its square. It isn't a mobility, and says nothing of scattering between other states. It's left out where the dopant mixes them strongly with further levels. It hasn't been checked against measurements."], "members": [{"member": "Cl", "r²SCAN": 97.0, "TASK": 99.0, "LAK": 150.0}, {"member": "Br", "r²SCAN": 61.0, "TASK": 70.0, "LAK": 85.0}, {"member": "I", "r²SCAN": 26.0, "TASK": 40.0, "LAK": 35.0}], "agreement": {"margin": 10.0, "all methods": {"on_each_member's_sign": {"agree": 3, "disagree": 0}, "on_each_pair's_order": {"agree": 3, "disagree": 0}}, "TASK against r²SCAN": {"on_each_member's_sign": {"agree": 3, "disagree": 0}, "on_each_pair's_order": {"agree": 3, "disagree": 0}, "mean_difference": 8.33, "mean_absolute_difference_as_percent_of_the_mean_size": 13.6, "mean_absolute_difference_in_changes_between_members_as_percent_of_their_mean_size": 16.9}, "LAK against r²SCAN": {"on_each_member's_sign": {"agree": 3, "disagree": 0}, "on_each_pair's_order": {"agree": 3, "disagree": 0}, "mean_difference": 28.7, "mean_absolute_difference_as_percent_of_the_mean_size": 46.7, "mean_absolute_difference_in_changes_between_members_as_percent_of_their_mean_size": 62.0}}}]}